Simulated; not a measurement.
{"formula": "SnGeSe2", "space_group": "Pmn2_1", "property": "effective masses", "method": {"name": "r²SCAN+rVV10 without spin–orbit coupling or phonons, as the bare bands' conductivity masses, averaged over each edge's carriers at 300 K", "program": "The DFT code and BoltzTraP2 26.3.1", "known_error": "In our tests against HSE06 with spin–orbit coupling, r²SCAN's mean masses were 8% off for the electrons of 12 semiconductors and 13% off for the holes of nine, which were mostly too light."}, "notes": ["The layers lie in the ac plane.", "A carrier's mass is the harmonic mean over directions.", "The distance to the next band is the least at one k-point, among the states within 0.1 eV of the edge.", "Spin–orbit coupling on its heavy atoms can change the masses markedly.", "Coordinates of k are in the reciprocal axes of the conventional cell."], "caution": "The crystal's structure or ground state is in some doubt; see the notes after the results.", "values": {"electron_mass_mₑ": 0.34, "electron_masses_by_direction_mₑ": {"along c": 0.24, "along a": 0.38, "along b": 0.47}, "electron_mass_within_layers_mₑ": 0.3, "electron_density_of_states_mass_mₑ": 0.58, "effective_density_of_conduction_states_at_300_K_per_cm3": 1.1e+19, "conduction_bottom_at": "near k = (0.35, 0, 0)", "distance_to_the_next_conduction_band_eV": 0.43, "hole_mass_mₑ": 0.32, "hole_masses_by_direction_mₑ": {"along c": 0.22, "along a": 0.25, "along b": 1.7}, "hole_mass_within_layers_mₑ": 0.23, "hole_density_of_states_mass_mₑ": 0.65, "effective_density_of_valence_states_at_300_K_per_cm3": 1.3e+19, "valence_top_at": "near k = (0, 0.5, 0.41)", "distance_to_the_next_valence_band_eV": 0.34}, "structure": {"cell": {"a": 3.957, "b": 11.177, "c": 4.582}, "sites": [["Sn", "2a", 0, 0.1385, 0], ["Ge", "2a", 0, 0.6231, 0.2657], ["Se", "2a", 0, 0.4015, 0.4047], ["Se", "2a", 0, 0.8943, 0.9075]], "relaxed_in": "r²SCAN+rVV10", "starting_structure": "a calculated one from the Open Quantum Materials Database"}, "ground_state": {"method": "r²SCAN+rVV10", "program": "dft", "energy_above_hull_meV_per_atom": 23, "magnetic_order": "none"}, "notes_on_the_results": {"notes": ["The remaining notes are on the crystal's structure and ground state.", "At its size, the gap in r²SCAN+rVV10 is typically 20 to 40% too narrow, by our tests, and can be under half the real one."]}, "run_times": {"this_property": ["r²SCAN+rVV10 single point with band energies, 2 runs (8 atoms, 120 k-points): 9 s (bands at 1 k-point) and 20 s (bands at 60 k-points) on 4 vCPUs (AMD EPYC).", "r²SCAN+rVV10 single point with band energies, 5 runs (8 atoms, 120 k-points): from 17 s (bands at 248 k-points) to 29 s (bands at 320 k-points) on 16 vCPUs (AMD EPYC), summing to 1.8 min.", "BoltzTraP2, band interpolation and Boltzmann transport (8 atoms, 4 bands, 774 irreducible k-points): 30 s on 4 vCPUs (AMD EPYC).", "Together these used 32 vCPU-minutes."]}}